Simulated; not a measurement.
{"formula": "UPt4Ge12", "space_group": "Im-3", "property": "plasma frequency and Fermi velocity", "method": {"name": "r²SCAN", "program": "The DFT code and BoltzTraP2 26.3.1", "known_error": "In our tests on 28 metals, its plasma frequencies missed the measured ones by 13% in the median and were mostly too high, most of all in the magnets Fe and FeSn, at 1.7 and 2.6 times the measured."}, "notes": ["BoltzTraP2 interpolated the bands from 273 irreducible k-points. The sums over the Fermi surface are at 300 K, without spin–orbit coupling. The plasma frequency is Drude's, unscreened. All electrons are taken to have one mean free path λ, which isn't calculated. Correlations that make electrons heavier are left out.", "In reality an actinide's 5f bands are much changed by spin–orbit coupling and by correlation, which are left out, so these figures are only a rough guide wherever those bands reach the Fermi level.", "These are the figures of the magnetic order that is given, and can change much with that order.", "The remaining notes are on the crystal's structure and ground state.", "A partly filled 5f shell has several states in r²SCAN, and a calculation can end in one that is up to 0.1 eV per atom above the lowest, with another gap and another ranking of the magnetic orders. In our tests, r²SCAN's volumes for metals with moments on uranium ran from 4% too small to 7% too large.", "DFT can miss strong correlation in the 5f bands of uranium, so the real states at the Fermi level may be quite different.", "r²SCAN can give a metal moments that are too large, or that the real one lacks, and can choose the wrong order."], "caution": "The crystal's structure or ground state is in some doubt; see the notes after the results.", "structure": {"cell": {"a": 8.626}, "sites": [["U", "2a", 0, 0, 0], ["Pt", "8c", 0.25, 0.25, 0.25], ["Ge", "24g", 0, 0.1494, 0.3534]], "relaxed_in": "r²SCAN", "starting_structure": "a calculated one from the Materials Project"}, "values": {"plasma_frequency_eV": 3.3, "rms_fermi_velocity_1e5_m_per_s": 3.82, "resistivity_times_mean_free_path_1e-16_ohm_m2": 20.1, "spin_polarisation_of_current_percent": -1}, "ground_state": {"method": "r²SCAN", "program": "dft", "energy_above_hull_meV_per_atom": 24, "magnetic_order": "ferromagnetic", "kind_of_order_is_decided_in_this_method": false}, "notes_on_the_results": {"notes": ["The mean plasma frequency is 2.32 eV for the majority spin and 2.34 eV for the minority spin, which add in squares. In these sums the two spins have 0.29 and 0.25 states per eV and atom, with root-mean-square velocities of 3.68 and 3.97 × 10⁵ m/s. With one relaxation time, the current's spin polarisation is 1%, in favour of the minority spin.", "The remaining notes are on the crystal's structure and ground state.", "The ground state's moments on uranium are the spins alone, without the orbital moments that spin–orbit coupling brings. The real moments on uranium, and their order, may be quite different, and in many such metals they vanish.", "The magnetic order is undecided, since the lowest states are too close to rank with confidence."]}, "run_times": {"this_property": ["r²SCAN single point with band energies, 7 runs (17 atoms, 256 k-points, spin-polarised): from 23 s (bands at 23 k-points) to 1.7 min (bands at 320 k-points) on 16 vCPUs (AMD EPYC), summing to 6.8 min.", "BoltzTraP2, band interpolation and Boltzmann transport, 4 runs (17 atoms, 15 bands): from 6 s (23 irreducible k-points) to 9 s (273 irreducible k-points) on 4 vCPUs (AMD EPYC), summing to 30 s.", "Together these used 1.8 vCPU-hours."]}}